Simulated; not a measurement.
{"formula": "Y4GaAsSe2", "space_group": "P2/m", "property": "relaxed structure and formation energy", "method": {"name": "r²SCAN", "program": "dft", "known_error": "On compounds other than oxides and halides in our tests, it missed measured formation enthalpies by 0.06 eV per atom and volumes by 1.6% on average. Its competing phases and elements may have used any of our builds. Put on one zero, their energies agreed within 0.13 meV per atom in nine of ten, but about one magnetic run in fifty ended in another state."}, "notes": ["A learned potential took the relaxation's first steps, and DFT finished it. No distortion of lower symmetry was looked for, except any that an order of spins or orbitals brings, so the crystal may be unstable against one.", "The hull is built from a list of measured and predicted phases of these elements, in the same method. Most of those were relaxed by a learned potential and then loosely by DFT, which in a few left the potential's cell as it was.", "In our tests the cohesive energies of 22 transition metals missed by 0.4 eV per atom on average, and a compound carries its elements' errors in proportion.", "The states at the Fermi level are averaged over about 0.1 eV.", "A label such as Y1 counts that element's sites, in the structure's order.", "Our list of phases has no other structure of this formula, so none was compared."], "structure": {"cell": {"a": 7.19, "b": 4.043, "c": 7.213, "beta": 108.79}, "sites": [["Y", "2m", 0.251, 0, 0.7644], ["Y", "2n", 0.2476, 0.5, 0.242], ["Ga", "1a", 0, 0, 0], ["As", "1e", 0.5, 0.5, 0], ["Se", "1f", 0, 0.5, 0.5], ["Se", "1g", 0.5, 0, 0.5]], "relaxed_in": "r²SCAN", "before_relaxation": {"source": "a calculated one from the Alexandria database", "space_group": "P2/m", "cell": {"a": 7.194, "b": 4.055, "c": 7.218, "beta": 108.78}, "sites": [["Y", "2m", 0.252, 0, 0.7625], ["Y", "2n", 0.2489, 0.5, 0.2442], ["Ga", "1a", 0, 0, 0], ["As", "1e", 0.5, 0.5, 0], ["Se", "1f", 0, 0.5, 0.5], ["Se", "1g", 0.5, 0, 0.5]]}}, "values": {"formation_energy_eV_per_atom": -1.68, "energy_above_hull_meV_per_atom": 33, "cohesive_energy_eV_per_atom": 5.09, "band_gap_eV": 0.0, "states_at_fermi_level_per_eV_per_atom": 0.2, "unenhanced_sommerfeld_coefficient_mJ_per_K2_per_mol_of_atoms": 0.48, "density_g_per_cm3": 5.51, "volume_Å3_per_atom": 24.81, "magnetic_order": "none", "dimensions_of_bonding": 3, "is_polar": false, "nearest_neighbours_Å": {"Y–Ga": 2.85, "Y–As": 2.87, "Y–Se": 2.94}, "neighbours": {"Y1": "1 Ga at 2.85 Å, 2 As at 2.87 Å and 3 Se (2 at 2.96 and 1 at 3.01 Å)", "Y2": "2 Ga at 2.88 Å, 1 As at 2.90 Å and 3 Se (2 at 2.94 and 1 at 2.96 Å)", "Ga": "6 Y (2 at 2.85 and 4 at 2.88 Å) [octahedron]", "As": "6 Y (4 at 2.87 and 2 at 2.90 Å)", "Se1": "6 Y at 2.96 Å", "Se2": "6 Y (4 at 2.94 and 2 at 3.01 Å)"}, "lowest_mixture_of_other_formulas": [{"formula": "Y2GaSe", "space_group": "Cmcm", "share_of_atoms": 0.417, "formation_energy_eV_per_atom": -1.439, "structure_is_from": "Alexandria"}, {"formula": "Y3As2Se", "space_group": "Immm", "share_of_atoms": 0.375, "formation_energy_eV_per_atom": -1.952, "structure_is_from": "OQMD"}, {"formula": "Y5GaSe4", "space_group": "I4/m", "share_of_atoms": 0.208, "formation_energy_eV_per_atom": -1.832, "structure_is_from": "Alexandria"}], "energy_above_that_mixture_meV_per_atom": 33}, "notes_on_the_results": {"notes": ["Through its 2 As and 3 Se, Y1 shares edges with 8 Y, and corners with 9 Y (Y–As/Se–Y 88 to 180°). Through its 1 As and 3 Se, Y2 shares edges with 5 Y, and corners with 10 Y (Y–As/Se–Y 87 to 180°). That count leaves out Ga.", "The formation energy is relative to hcp Y (ferromagnetic in r²SCAN, unlike the real metal; the moments lower that metal by about 40 meV per Y atom), α-Ga, black As (not its usual form) and trigonal Se.", "No lower state came from starting with parallel or opposed spins.", "Its electrons could fill whole bands, but these overlap the next by at least 0.72 eV."]}, "run_times": {"relaxation_and_ground_state": ["The learned potential PET-MAD, first guess at the structure, which DFT may not use (8 atoms): 16 s on 4 vCPUs (AMD EPYC).", "r²SCAN single point, 9 runs (8 atoms): from 11 s (200 k-points, light settings) to 26 s (168 k-points, spin-polarised, light settings) on 4 vCPUs (AMD EPYC), summing to 2.3 min.", "r²SCAN single point, 5 runs: from 9 s (8 atoms, 420 k-points) to 16 s (16 atoms, 100 k-points, spin-polarised, light settings) on 16 vCPUs (AMD EPYC), summing to 64 s.", "r²SCAN relaxation, 2 runs (8 atoms): 10 s (200 k-points, 5 steps) and 14 s (420 k-points, 4 steps) on 16 vCPUs (AMD EPYC).", "r²SCAN single point with band energies (8 atoms, 240 k-points, bands at 324 k-points): 16 s on 16 vCPUs (AMD EPYC).", "Together these used 38 vCPU-minutes."]}}